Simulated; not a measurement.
{"formula": "BaMg3In9", "space_group": "C2/m", "property": "Bader charges", "method": {"name": "r²SCAN, with Bader's analysis of the density", "program": "our DFT code", "known_error": "In our tests on over 100 crystals, our DFT code's and VASP's mean charges of an element differed by 0.01 e in the median, and by about 0.3 e at most, in perchlorates, where our DFT code's match a calculation with all the electrons."}, "notes": ["Sites are numbered by element in the order of the structure's list, and are given only where an element's atoms differ by 0.05 e or more.", "A Bader charge is not an oxidation state: in a salt it's usually smaller, and in an alloy it also counts how the atoms share the space.", "Our own script averages the atoms' charges, and gives any maximum of the density on a bond between two like atoms of a non-metal or metalloid to those atoms.", "Electrons between the atoms, as in an electride, count as an atom's unless the density has a maximum there."], "values": {"mean_charges_e": {"Ba": 1.21, "Mg": 1.42, "In": -0.61}, "charges_of_unlike_sites_e": {"In1": -0.45, "In2": -0.72, "In3": -0.53}, "mean_basin_volumes_Å3": {"Ba": 29.5, "Mg": 8.3, "In": 31.8}}, "structure": {"cell": {"a": 6.233, "b": 15.09, "c": 7.825, "beta": 112.13}, "sites": [["Ba", "2a", 0, 0, 0], ["Mg", "2d", 0, 0.5, 0.5], ["Mg", "4e", 0.25, 0.25, 0], ["In", "2c", 0, 0, 0.5], ["In", "8j", 0.1021, 0.3888, 0.2198], ["In", "8j", 0.1775, 0.1773, 0.3487]], "relaxed_in": "r²SCAN", "starting_structure": "a calculated one from the Alexandria database"}, "ground_state": {"method": "r²SCAN", "program": "our DFT code", "energy_above_hull_meV_per_atom": 50, "magnetic_order": "none"}, "run_times": {"this_property": ["Our DFT code, r²SCAN single point with Bader charges (13 atoms, 324 k-points): 21 s on 16 vCPUs (AMD EPYC)."]}}